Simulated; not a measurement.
{"material": "Cr(110) on S-ended Ti₂SC(0001) (211 MAX structure)", "family": "metal films on conducting carbides and nitrides", "design": {"metal": "Cr(110)", "substrate": "Ti2SC(0001):S"}, "interface": "Cr(110) on S-ended Ti₂SC(0001) (211 MAX structure)", "metal_structure": "bcc", "model": "A clean film on a clean face, at 0 K. It is strained to a common cell with at least six of its atoms to a layer, and never to a smaller one or a multiple of that, even where the two lattices match, so it usually meets the face at many different sites. The work of adhesion is the work to part them, or twice the metal's surface energy if that is less. The contact angle follows from it by the Young–Dupré equation.", "method": "r²SCAN+rVV10 with PAW at 450 eV, in our DFT code. The learned potential PET-MAD searched for the face's reconstruction and the film's placing, and DFT relaxed the lowest that it found, with the ceramic's lower half held and the film's outer layers rigid. There is no dipole correction. Each material's crystal and surface energy, and an insulator's band edges, were calculated once beforehand, and aren't among this design's timed runs.", "check_against_measurements": {"summary": "The work of adhesion was compared with published wetting, mostly read at second hand (Samsonov 1980, Xiao 1996, Nicholas 1998, Frage 2002, and others). Nearly all is of liquid drops, whose works were divided by 0.78, the median ratio of the liquids' measured tensions to the calculated surface energies. Only six pairs on these crystals were scored, too few for a verdict. Changes between Ag, Cu, Co and Ni on TiN were 0.89 J/m² off, against 1.68 for predicting none. The one change of substrate was 2.7 J/m² off, against a single doubtful angle for Co on ZrN, so the least change is supported only for a change of metal. On TiN and TiC, Ag, Cu, Co and Sn came out 0.5 to 1.2 J/m² too high. Pairs that reacted in the laboratory or were disputed were left out, though some are allowed here, such as Co on TiC. The angle was not scored, and the height is unchecked. Those six are all on the rock salt structure. Two that were found later, Cu on Mo₂C and Ag on Ti₂SnC, were missed by 0.1 and 0.2 J/m². The second was calculated to wet fully, so its value is just twice silver's surface energy. The other structures are unchecked, as are films of Sb, Bi and compounds.", "properties": {"work of adhesion": {"bar": "missed, with an error in a change of 1.30 J/m² where at most 0.45 was allowed, on 4 independent changes where 8 were needed", "least_change_taken_as_resolved": "1.5 J/m²"}}}, "warnings": ["This face's ending names its highest atoms, or an ionic crystal's highest cation, which needn't make up its whole outer plane.", "This method makes chromium far too magnetic, with 2.4 to 2.8 μB inside test films and a lattice constant of 2.945 Å in our DFT code, and 2.7 μB and 2.950 Å for the crystal in VASP, against a measured 0.62 μB and 2.884 Å (as quoted by Harris-Lee et al. 2021, arXiv:2103.02532). Held nonmagnetic, in cells of other strains, its surface energy was a quarter higher, and its work to part about 0.1 J/m² higher on three oxides and 1.0 higher on one nitride. So its values needn't be real chromium's.", "The pair was screened for reactions by a potential with no spin, which can miss this metal's."], "caution": "Some of these results are doubtful; see the notes after them.", "work_of_adhesion_J_per_m2": 3.04, "work_to_part_J_per_m2": 3.04, "work_to_part_before_sides_relax_J_per_m2": 3.53, "work_to_part_by_PET_MAD_J_per_m2": 2.89, "given_back_as_sides_relax_J_per_m2": {"film": 0.13, "ceramic": 0.36}, "contact_angle_degrees": 92, "metal_surface_energy_J_per_m2": 3.13, "ceramic_surface_energy_mean_of_both_faces_J_per_m2": 2.76, "first_layer_above_highest_ceramic_atom_angstrom": 1.95, "first_layer_to_nearest_ceramic_atom": {"Cr–S": {"least_angstrom": 2.27, "mean_angstrom": 2.37, "film_atoms": 12, "film_atoms_near_the_least": 12, "near_means_within_angstrom": 0.35}, "Cr–Ti": {"least_angstrom": 3.3, "mean_angstrom": 3.85, "film_atoms": 12, "film_atoms_near_the_least": 3, "near_means_within_angstrom": 0.35}, "Cr–C": {"least_angstrom": 4.78, "mean_angstrom": 4.93, "film_atoms": 12, "film_atoms_near_the_least": 11, "near_means_within_angstrom": 0.35}}, "in_the_top_angstrom_of_a_cell_of_the_bare_face": "1 S", "area_angstrom2": 70.7, "film_principal_strains": [0.0229, -0.0604], "angle_as_laid_between_film_shortest_in_plane_bond_and_face_shortest_repeat_degrees": 27.0, "k_mesh": [5, 2, 1], "crystals": ["Ti₂SC is indexed in P63/mmc, with a = 3.195 Å, c = 11.201 Å, as DFT relaxed it. It started from the Crystallography Open Database's entry 9008971, which PET-MAD relaxed first."], "structure_relaxed_by_PET_MAD": {"cell_angstrom": [[4.793, -2.767, 0.0], [6.391, 11.069, 0.0], [0.0, 0.0, 28.439]], "elements": ["S", "S", "S", "S", "S", "S", "S", "S", "Ti", "Ti", "Ti", "Ti", "Ti", "Ti", "Ti", "Ti", "C", "C", "C", "C", "C", "C", "C", "C", "Ti", "Ti", "Ti", "Ti", "Ti", "Ti", "Ti", "Ti", "S", "S", "S", "S", "S", "S", "S", "S", "Ti", "Ti", "Ti", "Ti", "Ti", "Ti", "Ti", "Ti", "C", "C", "C", "C", "C", "C", "C", "C", "Ti", "Ti", "Ti", "Ti", "Ti", "Ti", "Ti", "Ti", "Cr", "Cr", "Cr", "Cr", "Cr", "Cr", "Cr", "Cr", "Cr", "Cr", "Cr", "Cr", "Cr", "Cr", "Cr", "Cr", "Cr", "Cr", "Cr", "Cr", "Cr", "Cr", "Cr", "Cr", "Cr", "Cr", "Cr", "Cr", "Cr", "Cr", "Cr", "Cr", "Cr", "Cr", "Cr", "Cr", "Cr", "Cr", "Cr", "Cr", "Cr", "Cr", "Cr", "Cr", "Cr", "Cr", "Cr", "Cr"], "positions_angstrom": [[8.03, 4.633, 15.096], [6.423, 7.398, 15.119], [6.343, 1.873, 15.102], [4.776, 4.62, 14.934], [4.798, -0.967, 15.096], [3.181, 1.856, 14.934], [9.619, 7.361, 14.832], [7.986, 10.11, 15.116], [6.386, 3.696, 13.335], [4.792, 6.468, 13.333], [4.789, 0.928, 13.335], [3.18, 3.701, 13.358], [9.596, 9.223, 13.34], [1.589, 0.923, 13.332], [7.997, 6.454, 13.339], [6.406, 9.219, 13.31], [9.59, 5.536, 12.174], [8.006, 8.293, 12.173], [7.99, 2.776, 12.191], [6.382, 5.531, 12.189], [6.385, -0.004, 12.19], [4.789, 2.771, 12.194], [11.186, 8.3, 12.174], [3.195, 0.011, 12.19], [7.985, 4.616, 11.066], [6.395, 7.373, 11.063], [6.392, 1.846, 11.072], [4.785, 4.612, 11.067], [4.789, -0.918, 11.066], [3.193, 1.855, 11.067], [9.59, 7.38, 11.054], [1.608, -0.919, 11.063], [6.391, 3.69, 9.363], [4.793, 6.457, 9.363], [4.793, 0.922, 9.363], [3.196, 3.69, 9.363], [3.196, -1.845, 9.363], [1.598, 0.922, 9.363], [7.989, 6.457, 9.363], [6.391, 9.224, 9.363], [7.989, 4.612, 7.686], [6.391, 7.38, 7.686], [6.391, 1.845, 7.686], [4.793, 4.612, 7.686], [4.793, -0.922, 7.686], [3.196, 1.845, 7.686], [9.586, 7.38, 7.686], [1.598, -0.922, 7.686], [9.586, 5.535, 6.503], [7.989, 8.302, 6.503], [7.989, 2.768, 6.503], [6.391, 5.535, 6.503], [6.391, 0.0, 6.503], [4.793, 2.768, 6.503], [4.793, -2.767, 6.503], [3.195, 0.0, 6.503], [6.39, 3.69, 5.5], [4.793, 6.458, 5.5], [4.793, 0.923, 5.5], [3.195, 3.69, 5.5], [3.195, -1.844, 5.5], [1.597, 0.923, 5.5], [7.988, 6.458, 5.5], [6.39, 9.225, 5.5], [12.013, 8.558, 16.936], [9.776, 4.69, 16.934], [14.283, 12.049, 16.621], [14.361, 7.033, 16.839], [12.268, 3.414, 16.842], [16.58, 10.719, 17.107], [14.256, 9.626, 17.101], [12.036, 5.963, 16.915], [9.976, 2.214, 17.1], [11.857, 11.069, 17.044], [9.659, 7.339, 17.046], [7.522, 3.563, 17.039], [13.054, 10.339, 18.888], [10.892, 6.622, 18.853], [8.753, 2.892, 18.885], [15.433, 8.89, 18.904], [13.268, 5.251, 18.865], [11.197, 1.556, 18.905], [13.158, 7.768, 18.866], [11.033, 4.087, 18.866], [15.308, 11.452, 18.933], [10.769, 9.156, 18.894], [8.635, 5.462, 18.894], [12.926, 12.827, 18.904], [11.967, 8.458, 20.856], [9.837, 4.769, 20.856], [14.098, 12.148, 20.856], [14.364, 7.075, 20.856], [12.234, 3.385, 20.856], [16.494, 10.764, 20.856], [14.231, 9.612, 20.856], [12.1, 5.922, 20.856], [9.97, 2.232, 20.856], [11.834, 10.995, 20.856], [9.704, 7.305, 20.856], [7.574, 3.616, 20.856], [13.032, 10.303, 22.939], [10.902, 6.614, 22.939], [8.772, 2.924, 22.939], [15.429, 8.92, 22.939], [13.299, 5.23, 22.939], [11.168, 1.54, 22.939], [13.166, 7.767, 22.939], [11.035, 4.077, 22.939], [15.296, 11.456, 22.939], [10.769, 9.15, 22.939], [8.639, 5.46, 22.939], [12.899, 12.84, 22.939]]}, "structure_relaxed_by_DFT": {"cell_angstrom": [[4.793, -2.767, 0.0], [6.391, 11.069, 0.0], [0.0, 0.0, 28.439]], "elements": ["S", "S", "S", "S", "S", "S", "S", "S", "Ti", "Ti", "Ti", "Ti", "Ti", "Ti", "Ti", "Ti", "C", "C", "C", "C", "C", "C", "C", "C", "Ti", "Ti", "Ti", "Ti", "Ti", "Ti", "Ti", "Ti", "S", "S", "S", "S", "S", "S", "S", "S", "Ti", "Ti", "Ti", "Ti", "Ti", "Ti", "Ti", "Ti", "C", "C", "C", "C", "C", "C", "C", "C", "Ti", "Ti", "Ti", "Ti", "Ti", "Ti", "Ti", "Ti", "Cr", "Cr", "Cr", "Cr", "Cr", "Cr", "Cr", "Cr", "Cr", "Cr", "Cr", "Cr", "Cr", "Cr", "Cr", "Cr", "Cr", "Cr", "Cr", "Cr", "Cr", "Cr", "Cr", "Cr", "Cr", "Cr", "Cr", "Cr", "Cr", "Cr", "Cr", "Cr", "Cr", "Cr", "Cr", "Cr", "Cr", "Cr", "Cr", "Cr", "Cr", "Cr", "Cr", "Cr", "Cr", "Cr", "Cr", "Cr"], "positions_angstrom": [[8.003, 4.627, 14.994], [6.428, 7.408, 15.007], [6.343, 1.874, 15.0], [4.785, 4.627, 14.886], [4.787, -0.941, 14.994], [3.178, 1.845, 14.887], [9.617, 7.362, 14.796], [7.982, 10.1, 15.008], [6.383, 3.697, 13.298], [4.787, 6.464, 13.296], [4.783, 0.926, 13.299], [3.182, 3.698, 13.321], [9.594, 9.216, 13.293], [1.588, 0.925, 13.297], [8.0, 6.455, 13.293], [6.407, 9.215, 13.274], [9.588, 5.534, 12.158], [8.004, 8.294, 12.154], [7.991, 2.775, 12.172], [6.381, 5.533, 12.172], [6.385, -0.006, 12.173], [4.787, 2.771, 12.172], [11.186, 8.301, 12.158], [3.192, 0.01, 12.172], [7.983, 4.614, 11.064], [6.394, 7.375, 11.06], [6.39, 1.845, 11.069], [4.788, 4.609, 11.065], [4.789, -0.918, 11.064], [3.195, 1.851, 11.065], [9.594, 7.376, 11.05], [1.603, -0.922, 11.06], [6.391, 3.69, 9.363], [4.793, 6.457, 9.363], [4.793, 0.922, 9.363], [3.196, 3.69, 9.363], [3.196, -1.845, 9.363], [1.598, 0.922, 9.363], [7.989, 6.457, 9.363], [6.391, 9.224, 9.363], [7.989, 4.612, 7.686], [6.391, 7.38, 7.686], [6.391, 1.845, 7.686], [4.793, 4.612, 7.686], [4.793, -0.922, 7.686], [3.196, 1.845, 7.686], [9.586, 7.38, 7.686], [1.598, -0.922, 7.686], [9.586, 5.535, 6.503], [7.989, 8.302, 6.503], [7.989, 2.768, 6.503], [6.391, 5.535, 6.503], [6.391, 0.0, 6.503], [4.793, 2.768, 6.503], [4.793, -2.767, 6.503], [3.195, 0.0, 6.503], [6.39, 3.69, 5.5], [4.793, 6.458, 5.5], [4.793, 0.923, 5.5], [3.195, 3.69, 5.5], [3.195, -1.844, 5.5], [1.597, 0.923, 5.5], [7.988, 6.458, 5.5], [6.39, 9.225, 5.5], [12.008, 8.54, 16.924], [9.788, 4.698, 16.922], [14.23, 12.075, 16.618], [14.374, 7.088, 16.833], [12.229, 3.375, 16.834], [16.566, 10.724, 17.121], [14.278, 9.61, 17.115], [12.059, 5.95, 16.897], [9.997, 2.196, 17.114], [11.907, 11.071, 17.02], [9.687, 7.318, 17.061], [7.545, 3.518, 17.016], [13.053, 10.304, 19.091], [10.908, 6.612, 19.058], [8.783, 2.91, 19.09], [15.449, 8.897, 19.11], [13.288, 5.239, 19.049], [11.2, 1.538, 19.108], [13.167, 7.754, 19.048], [11.049, 4.086, 19.048], [15.31, 11.451, 19.107], [10.776, 9.16, 19.06], [8.636, 5.453, 19.059], [12.937, 12.821, 19.088], [11.98, 8.454, 21.176], [9.85, 4.764, 21.176], [14.11, 12.144, 21.176], [14.377, 7.07, 21.176], [12.246, 3.38, 21.176], [16.507, 10.76, 21.176], [14.244, 9.607, 21.176], [12.113, 5.917, 21.176], [9.983, 2.227, 21.176], [11.847, 10.99, 21.176], [9.717, 7.301, 21.176], [7.586, 3.611, 21.176], [13.045, 10.299, 23.258], [10.915, 6.609, 23.258], [8.785, 2.919, 23.258], [15.442, 8.915, 23.258], [13.311, 5.225, 23.258], [11.181, 1.535, 23.258], [13.178, 7.762, 23.258], [11.048, 4.072, 23.258], [15.309, 11.452, 23.258], [10.782, 9.146, 23.258], [8.652, 5.456, 23.258], [12.912, 12.835, 23.258]]}, "notes_on_the_results": {"warnings": ["Some of the ceramic's atoms have moments in the joined cell, so its bare slab was relaxed with spin too, from those moments. That lowered it by 0.29 J/m², with moments that ended at up to 0.38 μB. The work to part allows for this, though only roughly, since the two cells' moments needn't be arranged alike. The ceramic's surface energy doesn't."]}, "run_times": ["search of a film's placings with PET-MAD (112 atoms): 54 s on 16 vCPUs (AMD EPYC).", "r²SCAN+rVV10 relaxation of a slab in our DFT code (112 atoms): 575 s on 60 vCPUs (AMD EPYC).", "r²SCAN+rVV10 relaxation of a slab in our DFT code, 6 runs (48 to 64 atoms): 74 to 287 s each on 16 vCPUs (AMD EPYC, Intel Xeon)."]}